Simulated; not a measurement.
{"material": "Cmcm YGe₃(010) on P6/mmm TaB₂(10-12)", "family": "joints between two conductors", "design": {"substrate": "TaB2", "film": "YGe3", "fit": 1}, "method": "One abrupt interface between two stoichiometric slabs in vacuum, at 0 K, with the film strained to the substrate. Indices are on the axes of each space group's standard setting. Each crystal was relaxed beforehand in r²SCAN+rVV10 in VASP. The learned potential PET-MAD ranked its faces and endings, and with D3 chose the arrangement, and but for magnetic metals and some other magnets set the film's thinning and inner displacements and each slab's far face, which DFT holds as they are. r²SCAN+rVV10 in our DFT code (PAW, 480 eV, dipole correction) relaxed up to 6 Å on each side of the interface, and the same atoms of each slab alone, for up to three pairs of endings. The values are those of the pair with the highest work of separation less the cost of its two cuts, which is the potential's less what the bare slabs gain in DFT. That pair's bare film is then compared, by its shape, with a table, made once beforehand, of the substrates that this library's calculations relaxed for the same cut of its face. Here the most like of them lies clearly above the lowest in a cell that tiles this one, of those with no more paired anions. So the film is also started from that lowest slab, strained to fit, and relaxed and run in the same way as the search's. It ends 0.33 J/m² lower, so the work of separation, the film's bare levels and the contact potential are that film's.", "check_against_measurements": {"summary": "The works were compared with published values for 30 pairs. The 6 pairs of solid elements, whose values rest on estimated surface energies, were 0.27 J/m² off (root mean square), but the 24 of a metal on a carbide, nitride or boride, mostly measured as liquid drops and then raised by 28% (the median by which the solid metals' calculated surface energies exceed their liquids' measured surface tensions), were 1.3 J/m² too high on average, and their differences hardly beat predicting none (1.15 against 1.26 J/m²). The work functions of 41 faces, nearly all of elements, were 0.31 eV off, and 0.11 eV too low on average. Works between other compounds, and the distance, are unchecked. About a fifth of the library was added after this comparison: most of its magnets, ordered alloys and semimetals, every crystal of over 24 atoms, and those with Pr, Nd or a noble gas.", "properties": {"work of separation": {"bar": "missed, with an error in a change of 1.18 J/m², against a bar of 0.45 and 1.44 for predicting no change", "least_change_taken_as_resolved": "1.45 J/m²"}, "contact potential": {"bar": "missed, with an error in a change of 0.41 eV, against a bar of 0.30 and 0.82 for predicting no change", "least_change_taken_as_resolved": "0.45 eV"}}}, "warnings": ["Nothing tests how far the two crystals would react in time, or whether this interface could be grown. Other faces, endings or oxygen contents can give very different values."], "caution": "Some of these results are doubtful; see the notes after them.", "substrate": {"formula": "TaB2", "space_group": "P6/mmm", "lattice_lengths_A": [3.082, 3.082, 3.31], "face": "(10-12)", "cells_in_the_ending": 1, "outer_planes_before_relaxing": "Ta, B at 0.5 Å, B at 0.9 Å, Ta at 1.4 Å", "on_the_relaxed_bare_face": "each element's outermost atom lies at a depth of 0.0 Å for Ta and 0.3 Å for B", "bare_work_function_eV": 4.06}, "film": {"formula": "YGe3", "space_group": "Cmcm", "lattice_lengths_A": [3.998, 21.045, 3.886], "face": "(010)", "cells_in_the_ending": 1, "outer_planes_before_relaxing": "Ge₂, Y at 2.3 Å", "on_the_relaxed_bare_face": "each element's outermost atom lies at a depth of 0.0 Å for Ge and 2.8 Å for Y", "note": "The lattice lengths are the unstrained crystal's, and the bare levels the strained film's.", "bare_work_function_eV": 4.95}, "fit": "5 cells of YGe₃(010) on 4 of TaB₂(10-12), with [201] along [5-4-1-3], in 77.4 Å² and 176 atoms; the film is strained by +0.7% and −1.0% in the plane and +0.3% along its normal", "values": {"work_of_separation_J_per_m2": 3.31, "shortest_distance_across_A": 2.22, "contact_potential_eV": 0.89}, "standard_errors": {}, "definitions": {"work_of_separation_J_per_m2": "The energy to part the interface into two relaxed slabs, with the film still strained.", "shortest_distance_across_A": "The shortest distance between an atom of the substrate and one of the film.", "contact_potential_eV": "The film's work function less the substrate's, on the bare faces that join."}, "search": ["the learned potential PET-MAD, with D3's dispersion, relaxed 48 placings of 6 pairs of endings, and has a work of separation of 3.67 J/m² for this one, against its own bare slabs", "TaB₂ ends, before relaxing and in one cell of its face, in Ta, B at 0.5 Å, B at 0.9 Å, Ta at 1.4 Å", "YGe₃ ends, before relaxing and in one cell of its face, in Ge₂, Y at 2.3 Å"], "other_endings": ["with YGe₃ ending in Ge₂, Ge₂ at 2.5 Å, the search's own cells rank 0.72 J/m² behind in the same DFT, and that pair was taken no further", "with YGe₃ ending in Y, Ge at 1.0 Å, Ge at 2.6 Å, the search's own cells rank 1.07 J/m² behind in the same DFT, and that pair was taken no further"], "bonding": "shortest distance across 2.22 Å (Ge–B, the film's atom first); contacts within 1.17 times their covalent radii and 0.7 Å of both atoms' shortest: Ge–B 5.2 per nm² at 2.22–2.26 Å, Ge–Ta 24.5 per nm² at 2.58–3.18 Å", "structure": {"cell_A": [[6.164, 6.281, 0.0], [-6.164, 6.281, 0.0], [0.0, 0.0, 44.8]], "symbols": "B B Ta B B Ta B B Ta B B Ta B B Ta B B Ta B B Ta B B Ta B B Ta B B Ta B B Ta B B Ta B B Ta B B Ta B B Ta B B Ta B B Ta B B Ta B B Ta B B Ta B B Ta B B Ta B B Ta B B Ta B B Ta B B Ta B B Ta B B Ta B B Ta B B Ta B B Ta B B Ta Ge Ge Y Ge Ge Y Ge Ge Ge Ge Y Ge Ge Y Ge Ge Ge Ge Y Ge Ge Y Ge Ge Ge Ge Y Ge Ge Y Ge Ge Ge Ge Y Ge Ge Y Ge Ge Ge Ge Y Ge Ge Y Ge Ge Ge Ge Y Ge Ge Y Ge Ge Ge Ge Y Ge Ge Y Ge Ge Ge Ge Y Ge Ge Y Ge Ge Ge Ge Y Ge Ge Y Ge Ge", "substrate_atoms": 96, "positions_from_the_learned_potential_A": [[0.0, 10.73, 6.85], [4.62, 5.24, 7.1], [-1.54, 9.26, 7.68], [-1.54, 6.8, 7.9], [-3.08, 7.55, 8.36], [0.0, 11.49, 9.04], [0.0, 9.07, 9.47], [-1.54, 9.86, 9.93], [-1.54, 7.48, 10.36], [4.62, 5.12, 10.86], [3.08, 5.88, 11.32], [0.0, 9.77, 11.78], [-0.0, 7.38, 12.24], [-1.54, 8.13, 12.71], [4.62, 5.74, 13.19], [-1.54, 9.64, 13.65], [3.08, 4.12, 14.13], [-0.0, 8.02, 14.57], [0.0, 11.93, 15.03], [-1.55, 6.42, 15.52], [-1.53, 10.3, 15.93], [-1.53, 7.97, 16.46], [-3.07, 8.73, 16.96], [-3.11, 6.47, 17.32], [3.08, 4.45, 6.85], [1.54, 5.24, 7.1], [1.54, 2.97, 7.68], [-4.62, 6.8, 7.9], [0.0, 1.27, 8.36], [3.08, 5.21, 9.04], [-3.08, 9.07, 9.47], [1.54, 3.58, 9.93], [-4.62, 7.48, 10.36], [1.54, 5.12, 10.86], [0.0, 5.88, 11.32], [3.08, 3.49, 11.78], [-3.08, 7.38, 12.24], [1.54, 1.86, 12.71], [1.54, 5.75, 13.18], [1.54, 3.37, 13.67], [0.01, 4.12, 14.13], [-3.08, 8.02, 14.57], [3.07, 5.65, 15.06], [-4.62, 6.43, 15.5], [1.55, 4.05, 16.01], [1.53, 1.71, 16.46], [-0.0, 2.38, 16.92], [-0.02, 0.06, 17.23], [-3.08, 4.45, 6.85], [-4.62, 5.24, 7.1], [1.54, 9.26, 7.68], [1.54, 6.8, 7.9], [0.0, 7.55, 8.36], [-3.08, 5.21, 9.04], [3.08, 9.07, 9.47], [1.54, 9.86, 9.93], [1.54, 7.48, 10.36], [-4.62, 5.12, 10.86], [0.0, 12.16, 11.32], [-3.08, 3.49, 11.78], [3.08, 7.38, 12.24], [1.54, 8.14, 12.71], [-4.62, 5.75, 13.19], [1.54, 9.65, 13.67], [0.01, 10.4, 14.12], [3.08, 8.02, 14.57], [-3.08, 5.65, 15.08], [1.53, 6.43, 15.49], [1.55, 10.33, 15.99], [1.53, 8.0, 16.48], [-0.01, 8.68, 16.92], [-0.01, 6.36, 17.25], [0.0, 4.45, 6.85], [-1.54, 5.24, 7.1], [-1.54, 2.97, 7.68], [4.62, 6.8, 7.9], [3.08, 7.55, 8.36], [0.0, 5.21, 9.04], [0.0, 2.79, 9.47], [-1.54, 3.58, 9.93], [4.62, 7.48, 10.36], [-1.54, 5.12, 10.86], [-3.08, 5.88, 11.32], [-0.0, 3.49, 11.78], [-0.0, 1.1, 12.24], [-1.54, 1.85, 12.71], [-1.54, 5.74, 13.2], [-1.54, 3.36, 13.66], [-3.09, 4.12, 14.13], [0.0, 1.73, 14.57], [-0.0, 5.65, 15.04], [4.61, 6.41, 15.49], [-1.52, 4.02, 15.94], [-1.52, 1.69, 16.46], [3.1, 8.72, 16.96], [3.05, 6.46, 17.27], [0.89, 7.34, 37.95], [-0.32, 9.85, 37.93], [-0.96, 7.97, 35.49], [1.51, 9.22, 34.59], [-0.34, 9.86, 32.99], [0.89, 7.34, 32.01], [1.51, 9.23, 29.76], [-0.96, 7.97, 29.73], [1.51, 9.22, 27.29], [-0.96, 7.97, 27.25], [-0.34, 9.85, 25.0], [0.89, 7.34, 24.03], [-0.93, 7.99, 22.43], [0.26, 5.41, 21.56], [1.15, 7.19, 19.44], [-0.46, 10.07, 18.56], [-0.34, 3.57, 37.95], [-1.55, 6.08, 37.93], [-2.19, 4.2, 35.49], [0.28, 5.45, 34.59], [-1.58, 6.09, 32.99], [-0.34, 3.57, 32.01], [0.28, 5.46, 29.76], [-2.19, 4.2, 29.73], [0.27, 5.46, 27.29], [-2.19, 4.2, 27.25], [-1.58, 6.09, 25.0], [-0.34, 3.57, 24.03], [-2.21, 4.19, 22.45], [-0.96, 1.73, 21.56], [-0.39, 3.76, 18.54], [-1.53, 6.21, 19.41], [4.59, 6.09, 37.95], [3.38, 8.59, 37.93], [2.74, 6.71, 35.49], [-0.96, 1.69, 34.59], [3.36, 8.6, 32.99], [4.59, 6.09, 32.01], [-0.96, 1.69, 29.76], [2.74, 6.71, 29.73], [-0.96, 1.69, 27.29], [2.74, 6.71, 27.25], [3.36, 8.6, 25.0], [4.59, 6.09, 24.03], [2.74, 6.71, 22.42], [3.95, 4.16, 21.43], [4.55, 6.2, 19.41], [3.32, 8.6, 19.13], [-2.81, 8.6, 37.95], [2.15, 4.82, 37.93], [1.51, 2.94, 35.49], [3.97, 4.2, 34.59], [2.12, 4.83, 32.99], [-2.81, 8.6, 32.01], [3.97, 4.2, 29.76], [1.51, 2.95, 29.73], [3.97, 4.2, 27.29], [1.51, 2.94, 27.25], [2.12, 4.83, 25.0], [-2.81, 8.6, 24.03], [1.51, 2.94, 22.46], [-3.4, 6.7, 21.57], [-2.92, 8.64, 19.13], [1.96, 4.73, 18.99], [-4.04, 4.83, 37.95], [0.91, 1.06, 37.93], [0.27, 11.74, 35.49], [-3.42, 6.71, 34.59], [0.89, 1.06, 32.99], [-4.04, 4.83, 32.01], [-3.42, 6.71, 29.76], [0.28, 11.74, 29.73], [-3.42, 6.71, 27.29], [0.27, 11.74, 27.25], [0.89, 1.06, 25.0], [-4.04, 4.83, 24.03], [0.25, 11.73, 22.42], [1.5, 9.26, 21.43], [-4.28, 4.77, 19.0], [-5.19, 7.23, 19.43]], "relaxed_positions_A": [[0.0, 10.73, 6.85], [4.62, 5.24, 7.1], [-1.54, 9.26, 7.68], [-1.54, 6.8, 7.9], [-3.08, 7.55, 8.36], [0.0, 11.49, 9.04], [0.0, 9.07, 9.47], [-1.54, 9.86, 9.93], [-1.54, 7.48, 10.36], [4.62, 5.12, 10.86], [3.08, 5.88, 11.32], [0.0, 9.77, 11.78], [0.0, 7.39, 12.24], [-1.54, 8.14, 12.71], [4.62, 5.75, 13.19], [-1.54, 9.67, 13.66], [3.07, 4.13, 14.15], [0.0, 8.05, 14.56], [0.0, 11.95, 15.04], [-1.55, 6.44, 15.52], [-1.52, 10.34, 15.94], [-1.54, 8.01, 16.46], [-3.07, 8.75, 16.97], [-3.1, 6.49, 17.3], [3.08, 4.45, 6.85], [1.54, 5.24, 7.1], [1.54, 2.97, 7.68], [-4.62, 6.8, 7.9], [0.0, 1.27, 8.36], [3.08, 5.21, 9.04], [-3.08, 9.07, 9.47], [1.54, 3.58, 9.93], [-4.62, 7.48, 10.36], [1.54, 5.12, 10.86], [0.0, 5.88, 11.32], [3.08, 3.49, 11.78], [-3.08, 7.39, 12.25], [1.54, 1.87, 12.7], [1.54, 5.75, 13.19], [1.54, 3.39, 13.66], [0.01, 4.13, 14.15], [-3.08, 8.04, 14.54], [3.07, 5.67, 15.08], [-4.63, 6.45, 15.52], [1.55, 4.06, 15.99], [1.54, 1.75, 16.47], [-0.01, 2.43, 16.9], [-0.02, 0.11, 17.25], [-3.08, 4.45, 6.85], [-4.62, 5.24, 7.1], [1.54, 9.26, 7.68], [1.54, 6.8, 7.9], [0.0, 7.55, 8.36], [-3.08, 5.21, 9.04], [3.08, 9.07, 9.47], [1.54, 9.86, 9.93], [1.54, 7.48, 10.36], [-4.62, 5.12, 10.86], [0.0, 12.16, 11.32], [-3.08, 3.49, 11.78], [3.08, 7.39, 12.25], [1.54, 8.15, 12.71], [-4.62, 5.75, 13.19], [1.54, 9.67, 13.66], [0.0, 10.41, 14.14], [3.08, 8.04, 14.55], [-3.09, 5.68, 15.08], [1.54, 6.45, 15.52], [1.55, 10.34, 15.98], [1.54, 8.04, 16.49], [-0.02, 8.72, 16.92], [-0.03, 6.41, 17.26], [0.0, 4.45, 6.85], [-1.54, 5.24, 7.1], [-1.54, 2.97, 7.68], [4.62, 6.8, 7.9], [3.08, 7.55, 8.36], [0.0, 5.21, 9.04], [0.0, 2.79, 9.47], [-1.54, 3.58, 9.93], [4.62, 7.48, 10.36], [-1.54, 5.12, 10.86], [-3.08, 5.88, 11.32], [0.0, 3.49, 11.78], [-0.0, 1.11, 12.24], [-1.54, 1.86, 12.71], [-1.54, 5.75, 13.19], [-1.54, 3.39, 13.65], [-3.09, 4.13, 14.15], [0.01, 1.76, 14.56], [0.0, 5.68, 15.04], [4.61, 6.44, 15.51], [-1.52, 4.06, 15.94], [-1.53, 1.72, 16.45], [3.1, 8.75, 16.98], [3.06, 6.49, 17.28], [0.89, 7.32, 38.02], [-0.32, 9.83, 38.01], [-0.96, 7.94, 35.56], [1.51, 9.2, 34.66], [-0.34, 9.83, 33.06], [0.89, 7.32, 32.09], [1.51, 9.2, 29.84], [-0.95, 7.95, 29.8], [1.51, 9.2, 27.37], [-0.96, 7.95, 27.33], [-0.34, 9.83, 25.08], [0.89, 7.32, 24.1], [-0.93, 7.98, 22.52], [0.26, 5.41, 21.59], [1.17, 7.19, 19.45], [-0.4, 10.13, 18.62], [-0.34, 3.55, 38.02], [-1.55, 6.06, 38.01], [-2.19, 4.17, 35.56], [0.28, 5.43, 34.66], [-1.57, 6.06, 33.06], [-0.34, 3.55, 32.09], [0.28, 5.43, 29.84], [-2.19, 4.18, 29.8], [0.28, 5.43, 27.37], [-2.19, 4.18, 27.33], [-1.57, 6.06, 25.08], [-0.34, 3.55, 24.1], [-2.2, 4.16, 22.53], [-0.98, 1.68, 21.63], [-0.41, 3.78, 18.61], [-1.56, 6.22, 19.43], [4.59, 6.06, 38.02], [3.38, 8.57, 38.01], [2.74, 6.69, 35.56], [-0.96, 1.66, 34.66], [3.36, 8.57, 33.06], [4.59, 6.06, 32.09], [-0.96, 1.67, 29.84], [2.74, 6.69, 29.8], [-0.96, 1.66, 27.37], [2.74, 6.69, 27.33], [3.36, 8.57, 25.08], [4.59, 6.06, 24.1], [2.73, 6.67, 22.51], [3.97, 4.14, 21.48], [4.55, 6.2, 19.43], [3.33, 8.6, 19.2], [-2.8, 8.57, 38.02], [2.15, 4.8, 38.01], [1.51, 2.92, 35.56], [3.98, 4.17, 34.66], [2.13, 4.81, 33.06], [-2.81, 8.57, 32.09], [3.98, 4.18, 29.84], [1.51, 2.92, 29.8], [3.97, 4.18, 27.37], [1.51, 2.92, 27.33], [2.12, 4.8, 25.08], [-2.81, 8.57, 24.1], [1.51, 2.93, 22.53], [-3.4, 6.68, 21.67], [-2.96, 8.59, 19.23], [1.97, 4.71, 18.97], [-4.04, 4.81, 38.02], [0.92, 1.03, 38.01], [0.28, 11.71, 35.56], [-3.42, 6.69, 34.66], [0.89, 1.04, 33.06], [-4.04, 4.81, 32.09], [-3.42, 6.69, 29.84], [0.28, 11.72, 29.8], [-3.42, 6.69, 27.37], [0.28, 11.71, 27.33], [0.89, 1.04, 25.08], [-4.04, 4.81, 24.1], [0.25, 11.7, 22.52], [1.52, 9.23, 21.5], [-4.2, 4.78, 19.05], [-5.13, 7.23, 19.45]], "largest_force_eV_per_A": 0.03}, "notes_on_the_results": {"warnings": ["Alone, the slab of YGe₃ has rearranged, moving an atom of Ge by 1.7 Å. Its bare levels are that slab's, and the work is measured against it.", "The joined cell is the search's own, and wasn't started again from the lower bare film, so it may not be the lowest. A lower one would have a higher work, and could have another line-up and dipole.", "The comparison with measurements had each search's own bare slabs and joined cell, so it doesn't test a work that is found this way."]}, "run_times": ["structure search with the learned potential PET-MAD and D3 (176 atoms): 229 s on 16 vCPUs (Intel Xeon).", "r²SCAN+rVV10 relaxation of a slab in our DFT code, 5 runs (80 to 176 atoms): 109 to 942 s each on 16 vCPUs (Intel Xeon).", "r²SCAN+rVV10 single point of a slab in our DFT code, 2 runs (176 atoms): 187 to 254 s each on 60 vCPUs (AMD EPYC, Intel Xeon).", "r²SCAN+rVV10 single point of a slab in our DFT code, 2 runs (80 to 96 atoms): 71 to 214 s each on 16 vCPUs (Intel Xeon).", "r²SCAN+rVV10 single point of a slab in our DFT code (176 atoms): 833 s on 60 vCPUs (Intel Xeon).", "r²SCAN+rVV10 relaxation of a slab in our DFT code, 2 runs (80 atoms): 311 to 523 s each on 16 vCPUs (Intel Xeon).", "r²SCAN+rVV10 single point of a slab in our DFT code, 2 runs (80 atoms): 578 to 704 s each on 16 vCPUs (Intel Xeon).", "r²SCAN+rVV10 relaxation of the film that starts from the table's slab in our DFT code (80 atoms): 53 s on 16 vCPUs (Intel Xeon).", "r²SCAN+rVV10 single point of the film that starts from the table's slab in our DFT code (80 atoms): 150 s on 16 vCPUs (Intel Xeon)."]}